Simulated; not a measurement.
{"material": "amorphous Al₀.₇Y₀.₃O₁.₅ on GaN", "family": "amorphous insulators on GaN and silicon carbide", "design": {"channel": "GaN", "host": "Al", "guest": "Y", "share": 0.3, "nitrogen": 0}, "what": "one cell of amorphous Al₀.₇Y₀.₃O₁.₅", "formula": "Al32Y14O69", "method": "Quenched from the melt with the learned potential PET-MAD, which also gave the vibrations, and relaxed with its cell in r²SCAN (our DFT code). The gap with vibrations is from one snapshot, so its difference from the gap at rest is noisy. A gap is at Γ. It passes over one filled level for every 20 anions, and up to as many empty ones that are spread over fewer than ten atoms. Our DFT code is version 0.2.0, and VASP is version 6.6.1, in our patched build r10. PET-MAD gives forces in two ways, as the gradient of its energy and by a quicker direct prediction, which needn't agree with it. This cell was quenched with the gradient, and the glasses in the method's own check against measurements with the direct forces. The optical permittivity is from r²SCAN in VASP.", "check_against_measurements": {"summary": "Barriers for holes were compared with 18 photoemission values from three groups, mostly of simple oxides on GaN. A change of insulator within one group's values was 0.63 eV off, against 1.03 eV for predicting no change, but among the metal oxides alone it was hardly better than predicting no change. Barriers for electrons failed the same check (1.6 eV off, no better than no change), and oxynitrides, the interface's own dipole and the other properties are unchecked.", "properties": {"barrier for holes": {"bar": "missed, with an error in a change of 0.63 eV, where 0.5 was allowed and predicting no change gives 1.03", "least_change_taken_as_resolved": "0.65 eV"}}, "failed": {"barrier for electrons": "an error in a change of 1.63 eV, against a bar of 0.50 and 1.60 for predicting no change"}}, "known_limit": "Against 12 measured cases on GaN and SiC, ten of this method's conduction edges were within about 0.8 eV, as often high as low. MgO's was about 3 eV too low, and that of an oxide of Al and Ti 1.5 eV too high. So a change in the barrier for electrons between insulators was no better than predicting none.", "caveats": ["By our own rule, a cell is partly crystallised if its cations' strongest Bragg peak is over half a perfect crystal's. Glassy ones have 0.15 to 0.4 of it, and some lie between.", "The hybrid's gaps of these glasses can miss those of real films by about 2 eV either way. Silica's is 9.9 eV against a measured 8.9 (Afanas'ev and Stesmans, 2000), and MgO's barriers on GaN are 2.3 eV for holes and 0.1 for electrons, against a measured 1.2 and 2.8 (Supardan and colleagues, 2019)."], "quench_ps": 13.8, "partly_crystallised": false, "density_g_cm3": 3.718, "optical_permittivity_zz": 3.104, "gap_ev": {"r2scan": 4.515, "hse06": 5.541, "dielectric_dependent_pbe0": 6.968, "dielectric_dependent_pbe0_with_vibrations": 6.645}, "cations": {"Al": {"anions_around": 4.344, "median_bond_angstrom": 1.777}, "Y": {"anions_around": 6.857, "median_bond_angstrom": 2.331}}, "largest_force_left_ev_angstrom": 0.048, "structure_from_learned_potential": {"lattice_angstrom": [[11.289, 0.0, 0.0], [0.0, 11.289, 0.0], [0.0, 0.0, 11.289]], "sites_fractional": [["O", 0.9924, 0.2675, 0.911], ["Y", 0.6696, 0.686, 0.1543], ["Y", 0.372, 0.7629, 0.0098], ["O", 0.2621, 0.3845, 0.1604], ["O", 0.7671, 0.1886, 0.5129], ["O", 0.9886, 0.2693, 0.1711], ["O", 0.5162, 0.054, 0.5873], ["Al", 0.2291, 0.5358, 0.1193], ["O", 0.7618, 0.8942, 0.9487], ["O", 0.992, 0.0279, 0.2998], ["O", 0.0907, 0.565, 0.4695], ["O", 0.8184, 0.079, 0.1029], ["O", 0.7998, 0.5572, 0.7587], ["O", 0.8464, 0.9286, 0.442], ["O", 0.1227, 0.1815, 0.7164], ["Al", 0.7122, 0.5087, 0.6292], ["Y", 0.4384, 0.9442, 0.7361], ["O", 0.2567, 0.8958, 0.6233], ["O", 0.3692, 0.8543, 0.1778], ["Y", 0.3909, 0.7128, 0.3103], ["Al", 0.8908, 0.0859, 0.4445], ["Al", 0.1153, 0.6859, 0.3755], ["Al", 0.8101, 0.5559, 0.418], ["Y", 0.6446, 0.3669, 0.0648], ["Al", 0.6036, 0.3454, 0.8066], ["O", 0.4598, 0.2865, 0.7736], ["Al", 0.3131, 0.0251, 0.9545], ["Al", 0.5675, 0.9624, 0.4699], ["Al", 0.0712, 0.3308, 0.7782], ["O", 0.8716, 0.0779, 0.795], ["O", 0.1385, 0.6859, 0.7419], ["O", 0.8097, 0.1375, 0.3106], ["O", 0.2308, 0.7771, 0.4107], ["O", 0.0622, 0.9281, 0.7823], ["O", 0.5772, 0.7651, 0.0054], ["Al", 0.6016, 0.701, 0.4813], ["O", 0.5895, 0.9996, 0.116], ["O", 0.3116, 0.2648, 0.598], ["O", 0.6544, 0.5427, 0.4483], ["Y", 0.0425, 0.413, 0.3054], ["O", 0.9083, 0.2979, 0.7101], ["Al", 0.6864, 0.088, 0.1935], ["O", 0.4555, 0.329, 0.0204], ["O", 0.002, 0.7892, 0.5835], ["Al", 0.8556, 0.9336, 0.062], ["O", 0.4627, 0.7483, 0.7822], ["O", 0.6025, 0.0642, 0.3499], ["O", 0.3731, 0.5234, 0.6959], ["Al", 0.563, 0.4591, 0.3478], ["Al", 0.2859, 0.9096, 0.4698], ["Al", 0.857, 0.5264, 0.9033], ["Al", 0.2904, 0.226, 0.7545], ["O", 0.8298, 0.8354, 0.1841], ["O", 0.9765, 0.2642, 0.4421], ["O", 0.8366, 0.4087, 0.0045], ["Al", 0.928, 0.1327, 0.2039], ["O", 0.653, 0.2393, 0.2063], ["Al", 0.7708, 0.9579, 0.8032], ["Al", 0.8376, 0.8231, 0.5617], ["O", 0.5859, 0.4796, 0.8873], ["O", 0.2033, 0.3451, 0.397], ["Y", 0.5093, 0.245, 0.5844], ["Y", 0.9701, 0.66, 0.1405], ["O", 0.2249, 0.3391, 0.8418], ["O", 0.2519, 0.0468, 0.4063], ["Al", 0.3262, 0.3609, 0.3052], ["Al", 0.3536, 0.2596, 0.1086], ["O", 0.6478, 0.3714, 0.6606], ["O", 0.0996, 0.4234, 0.6524], ["O", 0.6149, 0.6308, 0.6509], ["O", 0.007, 0.5112, 0.8503], ["O", 0.5841, 0.32, 0.4182], ["Y", 0.6709, 0.7078, 0.8305], ["O", 0.0581, 0.4816, 0.092], ["Al", 0.92, 0.888, 0.3098], ["O", 0.3081, 0.1163, 0.0767], ["Y", 0.3814, 0.4504, 0.881], ["O", 0.651, 0.8442, 0.527], ["O", 0.3213, 0.0863, 0.8118], ["Y", 0.4063, 0.0273, 0.2491], ["O", 0.0028, 0.7618, 0.3074], ["O", 0.0016, 0.956, 0.0363], ["O", 0.9923, 0.0655, 0.5657], ["Y", 0.1532, 0.1777, 0.5027], ["O", 0.8225, 0.6743, 0.5144], ["Al", 0.9799, 0.3554, 0.0401], ["O", 0.2445, 0.5778, 0.959], ["O", 0.3958, 0.2322, 0.2587], ["Al", 0.8725, 0.2985, 0.5584], ["O", 0.4072, 0.4769, 0.3685], ["Al", 0.5938, 0.9287, 0.976], ["O", 0.1525, 0.5995, 0.246], ["O", 0.4422, 0.942, 0.9427], ["O", 0.8828, 0.5382, 0.2853], ["O", 0.5886, 0.7231, 0.3212], ["O", 0.3674, 0.6141, 0.1404], ["Al", 0.68, 0.209, 0.37], ["Al", 0.0143, 0.0655, 0.719], ["Al", 0.8517, 0.23, 0.8403], ["Al", 0.1164, 0.6187, 0.8807], ["O", 0.0518, 0.7277, 0.9716], ["Al", 0.0806, 0.8786, 0.9348], ["O", 0.6189, 0.4986, 0.2064], ["O", 0.7049, 0.2553, 0.8818], ["Y", 0.9847, 0.5892, 0.6394], ["O", 0.8044, 0.6406, 0.9982], ["O", 0.4333, 0.9044, 0.4116], ["O", 0.8424, 0.4529, 0.5364], ["Y", 0.2524, 0.4665, 0.5553], ["Al", 0.1229, 0.8274, 0.6734], ["O", 0.6173, 0.9686, 0.815], ["O", 0.2304, 0.8933, 0.952], ["Al", 0.4568, 0.6476, 0.6636], ["O", 0.445, 0.6831, 0.5135], ["O", 0.8004, 0.8345, 0.7161]]}, "structure_after_r2scan": {"lattice_angstrom": [[11.419, -0.226, 0.154], [-0.226, 11.198, 0.139], [0.154, 0.139, 11.228]], "sites_fractional": [["O", 0.9871, 0.2705, 0.9127], ["Y", 0.6655, 0.6949, 0.1512], ["Y", 0.3695, 0.7621, 0.006], ["O", 0.263, 0.3841, 0.158], ["O", 0.7655, 0.1835, 0.5158], ["O", 0.9891, 0.273, 0.1724], ["O", 0.5089, 0.0601, 0.5821], ["Al", 0.2254, 0.5361, 0.1188], ["O", 0.7578, 0.8978, 0.9511], ["O", 0.9921, 0.0288, 0.2993], ["O", 0.0889, 0.56, 0.4686], ["O", 0.8226, 0.0788, 0.1037], ["O", 0.8005, 0.5592, 0.7585], ["O", 0.8482, 0.9196, 0.4472], ["O", 0.1216, 0.1769, 0.7184], ["Al", 0.7163, 0.5186, 0.6263], ["Y", 0.4413, 0.9428, 0.7338], ["O", 0.2618, 0.8965, 0.6245], ["O", 0.3646, 0.8552, 0.174], ["Y", 0.3842, 0.7135, 0.3072], ["Al", 0.8905, 0.0839, 0.4478], ["Al", 0.1114, 0.6864, 0.375], ["Al", 0.8148, 0.559, 0.4194], ["Y", 0.6455, 0.3712, 0.0658], ["Al", 0.602, 0.3504, 0.8067], ["O", 0.4588, 0.29, 0.7754], ["Al", 0.316, 0.0255, 0.952], ["Al", 0.5572, 0.9655, 0.4676], ["Al", 0.0771, 0.3215, 0.7794], ["O", 0.872, 0.0781, 0.799], ["O", 0.146, 0.6821, 0.7405], ["O", 0.8113, 0.133, 0.3137], ["O", 0.2274, 0.777, 0.4118], ["O", 0.062, 0.9229, 0.7819], ["O", 0.571, 0.766, 0.0025], ["Al", 0.5898, 0.7024, 0.4781], ["O", 0.5905, 0.002, 0.1129], ["O", 0.3139, 0.2695, 0.5972], ["O", 0.6582, 0.5517, 0.4441], ["Y", 0.0428, 0.4116, 0.3106], ["O", 0.9116, 0.2982, 0.7077], ["Al", 0.688, 0.0875, 0.1928], ["O", 0.4596, 0.3295, 0.0195], ["O", 0.0134, 0.7834, 0.5847], ["Al", 0.8548, 0.9345, 0.0601], ["O", 0.4582, 0.7437, 0.7856], ["O", 0.6015, 0.0651, 0.3455], ["O", 0.3708, 0.5162, 0.7009], ["Al", 0.5682, 0.4623, 0.3471], ["Al", 0.2823, 0.9113, 0.469], ["Al", 0.8554, 0.5318, 0.9041], ["Al", 0.2961, 0.2281, 0.755], ["O", 0.8284, 0.8343, 0.187], ["O", 0.9759, 0.2598, 0.4454], ["O", 0.8383, 0.4147, 0.0124], ["Al", 0.9282, 0.1333, 0.2055], ["O", 0.6651, 0.2411, 0.2046], ["Al", 0.7695, 0.9559, 0.8011], ["Al", 0.8616, 0.8166, 0.5697], ["O", 0.5865, 0.4889, 0.8829], ["O", 0.2037, 0.347, 0.3968], ["Y", 0.5094, 0.252, 0.5832], ["Y", 0.9675, 0.6581, 0.1418], ["O", 0.226, 0.3314, 0.848], ["O", 0.2482, 0.049, 0.4066], ["Al", 0.3273, 0.3608, 0.3029], ["Al", 0.3513, 0.2599, 0.1071], ["O", 0.6479, 0.3774, 0.6587], ["O", 0.1105, 0.4228, 0.6581], ["O", 0.6097, 0.6293, 0.6497], ["O", 0.0028, 0.5153, 0.852], ["O", 0.595, 0.3222, 0.4149], ["Y", 0.6623, 0.6968, 0.8322], ["O", 0.0618, 0.4852, 0.092], ["Al", 0.9196, 0.8863, 0.3104], ["O", 0.3082, 0.1149, 0.0744], ["Y", 0.38, 0.4514, 0.886], ["O", 0.6246, 0.8452, 0.5295], ["O", 0.324, 0.0849, 0.8064], ["Y", 0.4051, 0.0279, 0.2439], ["O", 0.9999, 0.7606, 0.3082], ["O", 0.0008, 0.951, 0.0339], ["O", 0.9891, 0.059, 0.5687], ["Y", 0.1544, 0.1776, 0.5052], ["O", 0.8265, 0.6686, 0.5268], ["Al", 0.9785, 0.3604, 0.0403], ["O", 0.2453, 0.5795, 0.9579], ["O", 0.3952, 0.2338, 0.256], ["Al", 0.869, 0.2964, 0.5591], ["O", 0.4135, 0.4712, 0.3702], ["Al", 0.593, 0.9315, 0.9727], ["O", 0.1526, 0.6035, 0.2455], ["O", 0.4435, 0.9462, 0.9409], ["O", 0.8864, 0.5338, 0.2872], ["O", 0.578, 0.7249, 0.3178], ["O", 0.3662, 0.6123, 0.1395], ["Al", 0.6853, 0.2083, 0.3699], ["Al", 0.0115, 0.06, 0.7218], ["Al", 0.8498, 0.2315, 0.8399], ["Al", 0.1188, 0.6169, 0.882], ["O", 0.0537, 0.7238, 0.9715], ["Al", 0.0826, 0.8766, 0.935], ["O", 0.6212, 0.5035, 0.2028], ["O", 0.7054, 0.2646, 0.8807], ["Y", 0.9912, 0.5765, 0.644], ["O", 0.7989, 0.6439, 0.9967], ["O", 0.4262, 0.9066, 0.4066], ["O", 0.8421, 0.4504, 0.534], ["Y", 0.2609, 0.4729, 0.5508], ["Al", 0.1291, 0.8249, 0.6763], ["O", 0.6194, 0.9704, 0.8106], ["O", 0.231, 0.892, 0.9492], ["Al", 0.454, 0.6445, 0.6666], ["O", 0.4344, 0.6699, 0.514], ["O", 0.8022, 0.8357, 0.7145]]}, "run_times": ["r²SCAN and HSE06 on the channel's crystal in our DFT code (4 atoms): 11 s on 16 vCPUs (Intel Xeon).", "melt and quench of the insulator on the channel with PET-MAD, 10 runs (302 atoms): 1,193 to 2,043 s each on 16 vCPUs (AMD EPYC).", "r²SCAN relaxation of the stack in our DFT code, 10 runs (392 atoms): 319 to 809 s each on 16 vCPUs (AMD EPYC, Intel Xeon).", "melt, quench and vibrations of the glass with PET-MAD, on its energy's gradient, 6 runs (115 atoms): 2,266 to 3,329 s each on 4 vCPUs (AMD EPYC, Intel Xeon).", "r²SCAN relaxation of the glass in our DFT code, 6 runs (115 atoms): 130 to 375 s each on 16 vCPUs (Intel Xeon).", "levels of the glass in our DFT code, once with HSE06 and twice with dielectric-dependent PBE0, 6 runs (115 atoms): 246 to 623 s each on 16 vCPUs (Intel Xeon)."]}